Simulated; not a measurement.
{"formula": "BiAlSe2", "space_group": "R-3m", "property": "band gap", "method": {"name": "HSE06, without phonons or spin–orbit coupling, but for the values that name the coupling", "program": "dft", "known_error": "In our tests HSE06 closed several narrow gaps, of up to 0.3 eV, and an optical one of 0.75 eV. A zero can also be false where the real crystal has a lower symmetry."}, "notes": ["The calculation keeps the crystal's symmetry, so it could miss a gap that needs orbitals or charges to order, or atoms to pair."], "structure": {"cell": {"a": 3.655, "c": 25.731}, "sites": [["Bi", "3a", 0, 0, 0], ["Al", "3b", 0, 0, 0.5], ["Se", "6c", 0, 0, 0.1124]], "relaxed_in": "r²SCAN+rVV10", "starting_structure": "a calculated one from the Alexandria database"}, "values": {"band_gap_eV": 0.0, "band_gap_with_spin_orbit_eV": 0.0}, "ground_state": {"method": "r²SCAN+rVV10", "program": "dft", "energy_above_hull_meV_per_atom": 71, "band_gap_eV": 0.0, "band_gap_with_spin_orbit_eV": 0.0, "magnetic_order": "none"}, "notes_on_the_results": {"notes": ["When HSE06 is made self-consistent with spin–orbit coupling, there is still no gap."]}, "run_times": {"this_property": ["HSE06 single point with band energies (4 atoms, 200 k-points, bands at 4 k-points): 18 s on 16 vCPUs (AMD EPYC).", "r²SCAN+SOC single point with band energies (4 atoms, 338 k-points, with a search for the band edges over many further k-points): 7 s on 16 vCPUs (AMD EPYC).", "HSE06+SOC single point with band energies (4 atoms, 200 k-points, bands at 2 k-points): 2.1 min on 16 vCPUs (AMD EPYC).", "r²SCAN single point, 2 runs (4 atoms): 5 s (100 k-points) and 16 s (2,700 k-points) on 4 vCPUs (AMD EPYC).", "r²SCAN single point with band energies (4 atoms, 578 k-points, bands at 267 k-points): 14 s on 4 vCPUs (AMD EPYC).", "Together these used 43 vCPU-minutes."]}}